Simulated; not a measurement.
{"formula": "Pd3SnSb2", "space_group": "P2_1/m", "property": "Bader charges", "method": {"name": "r²SCAN, with Bader's analysis of the density", "program": "our DFT code", "known_error": "In our tests on over 100 crystals, our DFT code's and VASP's mean charges of an element differed by 0.01 e in the median, and by about 0.3 e at most, in perchlorates, where our DFT code's match a calculation with all the electrons."}, "notes": ["Sites are numbered by element in the order of the structure's list, and are given only where an element's atoms differ by 0.05 e or more.", "A Bader charge is not an oxidation state: in a salt it's usually smaller, and in an alloy it also counts how the atoms share the space.", "Our own script averages the atoms' charges, and gives any maximum of the density on a bond between two like atoms of a non-metal or metalloid to those atoms.", "Electrons between the atoms, as in an electride, count as an atom's unless the density has a maximum there.", "The values leave out spin–orbit coupling."], "values": {"mean_charges_e": {"Pd": -0.45, "Sn": 0.59, "Sb": 0.38}, "charges_of_unlike_sites_e": {"Pd1": -0.32, "Pd2": -0.49, "Pd3": -0.54}, "mean_basin_volumes_Å3": {"Pd": 18.8, "Sn": 21.2, "Sb": 22.3}}, "structure": {"cell": {"a": 7.506, "b": 4.148, "c": 7.923, "beta": 98.07}, "sites": [["Pd", "2e", 0.1095, 0.25, 0.0966], ["Pd", "2e", 0.2258, 0.25, 0.4554], ["Pd", "2e", 0.3277, 0.25, 0.8148], ["Sn", "2e", 0.5755, 0.25, 0.3747], ["Sb", "2e", 0.6747, 0.25, 0.9624], ["Sb", "2e", 0.9755, 0.25, 0.6959]], "relaxed_in": "r²SCAN", "starting_structure": "a calculated one from the Alexandria database"}, "ground_state": {"method": "r²SCAN", "program": "our DFT code", "energy_above_hull_meV_per_atom": 80, "magnetic_order": "none"}, "run_times": {"this_property": ["Our DFT code, r²SCAN single point with Bader charges (12 atoms, 360 k-points): 28 s on 16 vCPUs (Intel Xeon)."]}}